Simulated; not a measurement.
{"formula": "BaRh4Ge6", "space_group": "I-42m", "property": "relaxed structure and formation energy", "method": {"name": "r²SCAN", "program": "dft", "known_error": "On alloys and other crystals with few anions or none in our tests, it missed measured formation enthalpies by 0.05 eV per atom and volumes by 1.5% on average. Its competing phases and elements may have used any of our builds. Put on one zero, their energies agreed within 0.13 meV per atom in nine of ten, but about one magnetic run in fifty ended in another state."}, "notes": ["A learned potential took the relaxation's first steps, and DFT finished it. No distortion of lower symmetry was looked for, except any that an order of spins or orbitals brings, so the crystal may be unstable against one.", "The hull is built from a list of measured and predicted phases of these elements, in the same method. Most of those were relaxed by a learned potential and then loosely by DFT, which in a few left the potential's cell as it was.", "In our tests the cohesive energies of 22 transition metals missed by 0.4 eV per atom on average, and a compound carries its elements' errors in proportion.", "The states at the Fermi level are averaged over about 0.1 eV.", "A label such as Ge1 counts that element's sites, in the structure's order.", "The formation energy is relative to bcc Ba, fcc Rh and diamond Ge.", "Our list of phases has no other structure of this formula, so none was compared."], "values": {"formation_energy_eV_per_atom": -0.502, "energy_above_hull_meV_per_atom": 76, "cohesive_energy_eV_per_atom": 4.78, "band_gap_eV": 0.0, "states_at_fermi_level_per_eV_per_atom": 0.26, "unenhanced_sommerfeld_coefficient_mJ_per_K2_per_mol_of_atoms": 0.61, "density_g_per_cm3": 8.08, "volume_Å3_per_atom": 18.39, "magnetic_order": "none", "dimensions_of_bonding": 3, "is_polar": false, "nearest_neighbours_Å": {"Rh–Ge": 2.41, "Ba–Rh": 3.23}, "neighbours": {"Ba": "4 Rh at 3.23 Å and 12 Ge (4 at 3.26, 4 at 3.36 and 4 at 3.49 Å)", "Rh": "6 Ge at 2.41 to 2.63 Å, 2 Rh at 2.84 Å and 1 Ba at 3.23 Å", "Ge1": "4 Rh at 2.63 Å, 4 Ge at 3.00 Å and 2 Ba at 3.36 Å", "Ge2": "4 Rh (1 at 2.41, 2 at 2.51 and 1 at 2.54 Å), 3 Ge (2 at 3.00 and 1 at 3.40 Å) and 2 Ba at 3.26 and 3.49 Å"}, "lowest_mixture_of_other_formulas": [{"formula": "RhGe", "space_group": "Pnma", "share_of_atoms": 0.727, "formation_energy_eV_per_atom": -0.558, "structure_is_from": "the Materials Project"}, {"formula": "BaGe2", "space_group": "Pnma", "share_of_atoms": 0.273, "formation_energy_eV_per_atom": -0.631, "structure_is_from": "the Materials Project"}], "energy_above_that_mixture_meV_per_atom": 76}, "structure": {"cell": {"a": 6.717, "c": 8.968}, "sites": [["Ba", "2a", 0, 0, 0], ["Rh", "8i", 0.1711, 0.1711, 0.4074], ["Ge", "4c", 0, 0.5, 0], ["Ge", "8i", 0.1791, 0.1791, 0.6901]], "relaxed_in": "r²SCAN", "before_relaxation": {"source": "a calculated one from the Open Quantum Materials Database", "space_group": "I-42m", "cell": {"a": 6.775, "c": 9.04}, "sites": [["Ba", "2a", 0, 0, 0], ["Rh", "8i", 0.1716, 0.1716, 0.4077], ["Ge", "4c", 0, 0.5, 0], ["Ge", "8i", 0.1781, 0.1781, 0.6911]]}}, "notes_on_the_results": {"notes": ["No lower state came from starting with parallel spins."]}, "run_times": {"relaxation_and_ground_state": ["The learned potential PET-MAD, first guess at the structure, which DFT may not use (11 atoms): 12 s on 4 vCPUs (Intel Xeon).", "r²SCAN single point, 5 runs (11 atoms): from 18 s (192 k-points, light settings) to 40 s (192 k-points, spin-polarised, light settings) on 4 vCPUs (Intel Xeon), summing to 2.8 min.", "r²SCAN relaxation (11 atoms, 192 k-points, 5 steps): 13 s on 16 vCPUs (Intel Xeon).", "r²SCAN single point with band energies (11 atoms, 6×6×6 k-mesh, bands at 106 k-points): 11 s on 16 vCPUs (AMD EPYC).", "Together these used 18 vCPU-minutes."]}}